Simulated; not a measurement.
{"formula": "Rh6Ga5Sn", "space_group": "Cmmm", "property": "plasma frequency and Fermi velocity", "method": {"name": "r²SCAN", "program": "The DFT code and BoltzTraP2 26.3.1", "known_error": "In our tests on 28 metals, its plasma frequencies missed the measured ones by 13% in the median and were mostly too high, most of all in the magnets Fe and FeSn, at 1.7 and 2.6 times the measured."}, "notes": ["BoltzTraP2 interpolated the bands from 1400 irreducible k-points. The sums over the Fermi surface are at 300 K, without spin–orbit coupling. The plasma frequency is Drude's, unscreened. All electrons are taken to have one mean free path λ, which isn't calculated. Correlations that make electrons heavier are left out."], "values": {"plasma_frequency_eV": 5.52, "rms_fermi_velocity_1e5_m_per_s": 7.33, "resistivity_times_mean_free_path_1e-16_ohm_m2": 12.8, "lowest_plasma_frequency_eV": 4.72, "highest_plasma_frequency_eV": 6.78, "resistivity_times_mean_free_path_along_best_axis_1e-16_ohm_m2": 8.2, "resistivity_times_mean_free_path_along_worst_axis_1e-16_ohm_m2": 18.0}, "structure": {"cell": {"a": 4.16, "b": 12.532, "c": 6.508}, "sites": [["Rh", "4k", 0, 0, 0.2375], ["Rh", "8n", 0, 0.3315, 0.2426], ["Ga", "2b", 0.5, 0, 0], ["Ga", "4i", 0, 0.1665, 0], ["Ga", "4j", 0, 0.1715, 0.5], ["Sn", "2c", 0.5, 0, 0.5]], "relaxed_in": "r²SCAN", "starting_structure": "a calculated one from the Alexandria database"}, "ground_state": {"method": "r²SCAN", "program": "dft", "energy_above_hull_meV_per_atom": 57, "magnetic_order": "none"}, "notes_on_the_results": {"notes": ["The plasma frequency is 6.78 eV along c, 4.81 along b and 4.72 along a, with a root mean square of 5.52. On their own k-mesh, these sums have 0.31 states per eV and atom at the Fermi level.", "The resistivity times λ is 8.20 × 10⁻¹⁶ Ω m² along c, 17.5 along b and 18.0 along a, with a harmonic mean of 12.8."]}, "run_times": {"this_property": ["r²SCAN single point with band energies, 8 runs (12 atoms, 300 k-points): from 10 s (bands at 88 k-points) to 23 s (bands at 320 k-points) on 16 vCPUs, summing to 2.5 min.", "BoltzTraP2, band interpolation and Boltzmann transport, 4 runs (12 atoms, 7 bands): from 8 s (551 irreducible k-points) to 18 s (1,400 irreducible k-points) on 4 vCPUs (AMD EPYC), summing to 45 s.", "Together these used 43 vCPU-minutes."]}}